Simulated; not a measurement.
{"formula": "KAgPdF6", "space_group": "P312", "property": "effective masses", "method": {"name": "r²SCAN without spin–orbit coupling or phonons, as the bare bands' conductivity masses, averaged over each edge's carriers at 300 K", "program": "The DFT code and BoltzTraP2 26.3.1"}, "notes": ["A carrier's mass is the harmonic mean over directions.", "The distance to the next band is the least at one k-point, among the states within 0.1 eV of the edge.", "Values are capped at 50 mₑ. A heavier mass is only rough, and the interpolation's noise can make it far too light.", "Coordinates of k are in the reciprocal axes of the conventional cell.", "The remaining notes are on the crystal's structure and ground state.", "r²SCAN puts Cu's and Ag's filled d levels too high, so such a compound's gap is typically 1 to 2 eV too narrow, and can close."], "caution": "Some of these results are doubtful; see the notes after them.", "values": {"electron_mass_mₑ": 11, "electron_masses_by_direction_mₑ": {"in the ab plane": 11, "along c": 11}, "electron_density_of_states_mass_mₑ": 13, "effective_density_of_conduction_states_at_300_K_per_cm3": 1.2e+21, "conduction_bottom_at": "near k = (0.65, −0.33, 0.28)", "distance_to_the_next_conduction_band_eV": 0.05, "hole_mass_mₑ": "over 50", "hole_masses_by_direction_mₑ": {"in the ab plane": "over 50", "along c": "over 50"}, "hole_density_of_states_mass_mₑ": 47, "effective_density_of_valence_states_at_300_K_per_cm3": 8.1e+21, "valence_top_at": "near k = (0.33, 0.33, 0.18)", "distance_to_the_next_valence_band_eV": 0.0}, "structure": {"cell": {"a": 5.938, "c": 5.116}, "sites": [["K", "1a", 0, 0, 0], ["Ag", "1d", "1/3", "2/3", 0.5], ["Pd", "1f", "2/3", "1/3", 0.5], ["F", "6l", 0.3994, 0.0601, 0.7077]], "relaxed_in": "r²SCAN", "starting_structure": "a calculated one from the Alexandria database"}, "ground_state": {"method": "r²SCAN", "program": "dft", "energy_above_hull_meV_per_atom": 38, "magnetic_order": "none"}, "notes_on_the_results": {"notes": ["Holes, whose edge lies at a point near k = (0.33, 0.33, 0.18): 58 mₑ in the ab plane and 78 along c, with a harmonic mean of 64. Their density-of-states mass, with all bands and valleys, is 46.9 mₑ. At the edge's own wavevector, the next band lies 0.04 eV lower. Among the states within 0.1 eV of the edge, that vertical distance falls to zero.", "HSE06 puts the valence top at A, so the holes' masses may differ from these.", "The gap of these bands, 1.48 eV, is well under HSE06's with spin–orbit coupling, 2.74, so their edges may be other states than the real ones, or have other shapes."], "on_the_method": {"known_error": "We have no test on bands as narrow as its electrons' and holes', whose masses depend strongly on the functional, and whose real carriers often hop as small polarons."}}, "run_times": {"this_property": ["r²SCAN single point with band energies, 3 runs (9 atoms, 80 k-points): from 12 s (bands at 2 k-points) to 28 s (bands at 106 k-points) on 4 vCPUs (Intel Xeon), summing to 58 s.", "r²SCAN single point with band energies, 2 runs (9 atoms, 80 k-points, bands at 320 k-points): 21 to 25 s each on 16 vCPUs (Intel Xeon).", "BoltzTraP2, band interpolation and Boltzmann transport (9 atoms, 4 bands, 118 irreducible k-points): 4 s on 4 vCPUs (AMD EPYC).", "Together these used 16 vCPU-minutes."]}}